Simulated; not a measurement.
{"formula": "YMg3Zn4", "space_group": "P4/mmm", "property": "Bader charges", "method": {"name": "r²SCAN, with Bader's analysis of the density", "program": "our DFT code", "known_error": "In our tests on over 100 crystals, our DFT code's and VASP's mean charges of an element differed by 0.01 e in the median, and by about 0.3 e at most, in perchlorates, where our DFT code's match a calculation with all the electrons."}, "notes": ["Sites are numbered by element in the order of the structure's list, and are given only where an element's atoms differ by 0.05 e or more.", "A Bader charge is not an oxidation state: in a salt it's usually smaller, and in an alloy it also counts how the atoms share the space.", "Our own script averages the atoms' charges, and gives any maximum of the density on a bond between two like atoms of a non-metal or metalloid to those atoms.", "Electrons between the atoms, as in an electride, count as an atom's unless the density has a maximum there."], "values": {"mean_charges_e": {"Y": 1.43, "Mg": 1.51, "Zn": -1.49}, "charges_of_unlike_sites_e": {"Mg1": 1.53, "Mg2": 1.47, "Mg3": 1.52}, "mean_basin_volumes_Å3": {"Y": 16.6, "Mg": 6.8, "Zn": 28.1}}, "structure": {"cell": {"a": 4.619, "c": 6.996}, "sites": [["Y", "1a", 0, 0, 0], ["Mg", "1b", 0, 0, 0.5], ["Mg", "1c", 0.5, 0.5, 0], ["Mg", "1d", 0.5, 0.5, 0.5], ["Zn", "4i", 0, 0.5, 0.2661]], "relaxed_in": "r²SCAN", "starting_structure": "a calculated one from the Alexandria database"}, "ground_state": {"method": "r²SCAN", "program": "our DFT code", "energy_above_hull_meV_per_atom": 56, "magnetic_order": "none"}, "run_times": {"this_property": ["Our DFT code, r²SCAN single point with Bader charges (8 atoms, 576 k-points): 17 s on 4 vCPUs (AMD EPYC)."]}}